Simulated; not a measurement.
{"formula": "Ca2CuAu4Ga3", "space_group": "P-4m2", "property": "plasma frequency and Fermi velocity", "method": {"name": "r²SCAN", "program": "The DFT code and BoltzTraP2 26.3.1", "known_error": "In our tests on 28 metals, its plasma frequencies missed the measured ones by 13% in the median and were mostly too high, most of all in the magnets Fe and FeSn, at 1.7 and 2.6 times the measured."}, "notes": ["BoltzTraP2 interpolated the bands from 660 irreducible k-points. The sums over the Fermi surface are at 300 K, without spin–orbit coupling. The plasma frequency is Drude's, unscreened. All electrons are taken to have one mean free path λ, which isn't calculated. Correlations that make electrons heavier are left out."], "values": {"plasma_frequency_eV": 5.6, "rms_fermi_velocity_1e5_m_per_s": 7.78, "resistivity_times_mean_free_path_1e-16_ohm_m2": 12.6, "lowest_plasma_frequency_eV": 4.67, "highest_plasma_frequency_eV": 6.02, "resistivity_times_mean_free_path_along_best_axis_1e-16_ohm_m2": 10.6, "resistivity_times_mean_free_path_along_worst_axis_1e-16_ohm_m2": 20.2}, "structure": {"cell": {"a": 4.371, "c": 10.462}, "sites": [["Ca", "2g", 0, 0.5, 0.2464], ["Cu", "1a", 0, 0, 0], ["Au", "1c", 0.5, 0.5, 0.5], ["Au", "1d", 0, 0, 0.5], ["Au", "2g", 0, 0.5, 0.8696], ["Ga", "1b", 0.5, 0.5, 0], ["Ga", "2g", 0, 0.5, 0.6316]], "relaxed_in": "r²SCAN", "starting_structure": "a calculated one from the Alexandria database"}, "ground_state": {"method": "r²SCAN", "program": "dft", "energy_above_hull_meV_per_atom": 39, "magnetic_order": "none"}, "notes_on_the_results": {"notes": ["The plasma frequency is 6.02 eV in the ab plane and 4.67 along c, with a root mean square of 5.60. On their own k-mesh, these sums have 0.40 states per eV and atom at the Fermi level.", "The resistivity times λ is 10.6 × 10⁻¹⁶ Ω m² in the ab plane and 20.2 along c, with a harmonic mean of 12.6."]}, "run_times": {"this_property": ["r²SCAN single point with band energies (10 atoms, 256 k-points, bands at 50 k-points): 29 s on 4 vCPUs (AMD EPYC).", "r²SCAN single point with band energies, 6 runs (10 atoms, 256 k-points): from 18 s (bands at 115 k-points) to 42 s (bands at 320 k-points) on 16 vCPUs (AMD EPYC), summing to 3.2 min.", "BoltzTraP2, band interpolation and Boltzmann transport, 4 runs (10 atoms, 8 bands): from 5 s (50 irreducible k-points) to 10 s (252 irreducible k-points) on 4 vCPUs (AMD EPYC), summing to 30 s.", "Together these used 55 vCPU-minutes."]}}